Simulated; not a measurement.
{"formula": "Ru2TaGe", "space_group": "I4/mmm", "property": "orbital make-up of the electronic states", "method": {"name": "r²SCAN, with Löwdin's projections of the states", "program": "our DFT code", "known_error": "In our tests on 61 crystals, our DFT code and VASP agreed within 0.05 eV on a centre and 1 point on a share nine times in ten, but another choice of orbitals often changes a share by 10 to 60% of itself, and typically moves a centre by 0.1 eV, or by 0.3 for an early metal's d and 0.7 for a metal's p."}, "notes": ["Our DFT code projects the states on free atoms' orbitals, made orthogonal by Löwdin's method, and our own script averages over energy, so counts and shares are approximate.", "A shell's centre is the mean energy of the middle 80% of its filled states, over all its element's atoms, and its marks are the means around their 10% and 90% points. Its count includes its share of the bonds, so a formally empty shell has one too.", "Energies are from the Fermi level, and states are counted down to −12 eV, or −17 for Ta 5d, Ge 4s and Ge 4p. A shell may have gaps between its marks, so its centre is a mean and needn't be a level. Weight in a distant band can pull a mark far out, and the centre too.", "Densities of states are of both spins, and are converged to about 5%, except beside narrow peaks and in dips. Those at the Fermi level are averaged over about 0.1 eV, so beside a steep edge they take in its tail.", "The rest of the states lies in shells that aren't named, such as most elements' outer s, or in no orbital, as between the atoms. Most metals' empty p shells aren't projected on, so their neighbours' counts and shares take in part of that weight.", "These states are calculated without spin–orbit coupling, which would split Ta 5d."], "values": {"filled_shells": {"Ru 4d": {"electrons_per_atom": 7.4, "centre_eV": -3.04, "lower_mark_eV": -5.5, "upper_mark_eV": -1.0}, "Ta 5d": {"electrons_per_atom": 3.7, "centre_eV": -3.74, "lower_mark_eV": -6.6, "upper_mark_eV": -1.8}, "Ge 4s": {"electrons_per_atom": 1.3, "centre_eV": -10.34, "lower_mark_eV": -11.3, "upper_mark_eV": -4.6}, "Ge 4p": {"electrons_per_atom": 2.8, "centre_eV": -4.95, "lower_mark_eV": -6.8, "upper_mark_eV": -2.0}}, "states_at_the_fermi_level_per_eV_per_atom": 0.34, "mean_states_per_eV_per_atom_in_ranges_from_the_fermi_level": {"−1.5 to 0 eV": 0.52, "−0.3 to 0 eV": 0.38, "0 to 0.3 eV": 0.34, "0 to 1.5 eV": 0.63}, "shares_at_the_fermi_level_percent": {"Ru 4d": 61, "Ta 5d": 21, "Ge 4p": 10, "Ge 4s": 2, "the rest": 7}, "states_at_the_fermi_level_per_eV_per_atom_of_its_element": {"Ru 4d": 0.41, "Ta 5d": 0.28, "Ge 4s": 0.024, "Ge 4p": 0.13}}, "structure": {"cell": {"a": 4.149, "c": 6.809}, "sites": [["Ru", "4d", 0, 0.5, 0.25], ["Ta", "2a", 0, 0, 0], ["Ge", "2b", 0, 0, 0.5]], "relaxed_in": "r²SCAN", "starting_structure": "a calculated one from the Open Quantum Materials Database"}, "ground_state": {"method": "r²SCAN", "program": "our DFT code", "energy_above_hull_meV_per_atom": 33, "magnetic_order": "none"}, "notes_on_the_results": {"notes": ["Within 1.5 eV of the Fermi level the density of states, per eV and atom and averaged over about 0.1 eV, is highest (1.13) at the upper end of that range. Within 1.5 eV of the Fermi level it is lowest (0.25) at −0.75 eV."]}, "run_times": {"this_property": ["Our DFT code, r²SCAN single point with density of states (4 atoms, 10×10×10 k-mesh, 19×19×19 k-mesh for the density of states): 23 s on 4 vCPUs (AMD EPYC)."]}}